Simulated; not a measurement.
{"formula": "SrAg2GaAl", "space_group": "P4/nmm", "property": "Bader charges", "method": {"name": "r²SCAN, with Bader's analysis of the density", "program": "our DFT code", "known_error": "In our tests on over 100 crystals, our DFT code's and VASP's mean charges of an element differed by 0.01 e in the median, and by about 0.3 e at most, in perchlorates, where our DFT code's match a calculation with all the electrons."}, "notes": ["Sites are numbered by element in the order of the structure's list, and are given only where an element's atoms differ by 0.05 e or more.", "A Bader charge is not an oxidation state: in a salt it's usually smaller, and in an alloy it also counts how the atoms share the space.", "Our own script averages the atoms' charges, and gives any maximum of the density on a bond between two like atoms of a non-metal or metalloid to those atoms.", "Electrons between the atoms, as in an electride, count as an atom's unless the density has a maximum there."], "structure": {"origin_choice": 2, "cell": {"a": 4.522, "c": 10.77}, "sites": [["Sr", "2c", 0.25, 0.25, 0.2544], ["Ag", "2a", 0.75, 0.25, 0], ["Ag", "2c", 0.25, 0.25, 0.634], ["Ga", "2b", 0.75, 0.25, 0.5], ["Al", "2c", 0.25, 0.25, 0.8776]], "relaxed_in": "r²SCAN", "starting_structure": "a calculated one from the Open Quantum Materials Database"}, "values": {"mean_charges_e": {"Sr": 1.4, "Ag": -1.14, "Ga": -0.06, "Al": 0.94}, "charges_of_unlike_sites_e": {"Ag1": -1.28, "Ag2": -0.99}, "mean_basin_volumes_Å3": {"Sr": 19.6, "Ag": 27.4, "Ga": 20.8, "Al": 14.9}}, "ground_state": {"method": "r²SCAN", "program": "our DFT code", "energy_above_hull_meV_per_atom": 84, "magnetic_order": "none"}, "run_times": {"this_property": ["Our DFT code, r²SCAN single point with Bader charges (10 atoms, 384 k-points): 11 s on 4 vCPUs (AMD EPYC)."]}}